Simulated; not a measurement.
{"formula": "Ca2MgPd5Ga2", "space_group": "P4/mbm", "property": "optical response and colour of a metal", "method": {"name": "r²SCAN", "program": "dft", "known_error": "In our tests on 21 metals, its reflectance near 633 nm missed the measured one by 4 percentage points in the median, but by 19 to 28 in copper, TiN and AuAl₂, and in an earlier test by 38 in VN."}, "notes": ["The spectrum is that of independent particles, without local fields or spin–orbit coupling. The free electrons' damping isn't calculated, but taken as 0.1 eV. The transitions between bands are smeared by 0.1 eV, and their lifetimes, which would smooth peaks and dips, are left out.", "A reflectance is a flat surface's at normal incidence, and the colour is that of its mirror reflection in daylight. They and ε are means over polarisations. The film is free-standing and has that mean ε, and the sunlight is AM1.5G. The sphere is far smaller than the wavelength, and a value for a range is a mean over photon energy.", "The lowest plasmon is taken as the first energy at which ε₁ rises through zero with an ε₂ under 2, or under 5 if that zero is sharp. The strongest peak of energy loss can lie far higher. Over 8 eV ε₁ often grazes zero, so the plasmon can be many eV wide, and another zero could have counted. Its energy hasn't been tested against measurement."], "structure": {"cell": {"a": 9.884, "c": 3.673}, "sites": [["Ca", "4g", 0.1744, 0.6744, 0], ["Mg", "2a", 0, 0, 0], ["Pd", "2c", 0, 0.5, 0.5], ["Pd", "8j", 0.067, 0.2082, 0.5], ["Ga", "4g", 0.3759, 0.8759, 0]], "relaxed_in": "r²SCAN", "starting_structure": "a calculated one from the Alexandria database"}, "values": {"unscreened_plasma_energy_of_free_electrons_eV": 4.43, "least_unscreened_plasma_energy_over_polarisations_eV": 3.56, "polarisation_of_plasmon_and_onset": "along c", "lowest_plasmon_eV": 8.24, "interband_onset_eV": null, "reflectance_percent": {"450 nm": 54, "550 nm": 60, "633 nm": 62, "650 nm": 64}, "permittivity_at_633_nm": {"ε1": -8.2, "ε2": 10}, "interband_ε2": {"0.5 eV": 70, "0.75 eV": 45, "1 eV": 40, "1.25 eV": 29, "1.5 eV": 20, "2 eV": 10, "3 eV": 5.7, "5 eV": 5.8}, "plasmonic_quality_−ε1/ε2_at_633_nm": 0.78, "colour_CIELAB": {"L*": 82, "a*": -1, "b*": 5, "C*": 5}, "sunlight_absorbed_by_an_opaque_piece_percent": 33, "daylight_through_a_10_nm_film_percent": 38, "width_of_hyperbolic_range_eV": 0.0, "absorption_of_a_small_sphere_in_water_um2_per_um3": {"400 to 700 nm": 28, "700 to 1350 nm": 4.6}, "mean_interband_ε2_from_800_to_2500_nm": 38}, "ground_state": {"method": "r²SCAN", "program": "dft", "energy_above_hull_meV_per_atom": 77, "magnetic_order": "none"}, "notes_on_the_results": {"notes": ["The free electrons' plasma energy is 4.43 eV (3.6 across c and 5.8 along c). The plasmon is given for light polarised along c, where the crystal conducts best. That polarisation's ε₁ first rises through zero at 4.02 eV, but with an ε₂ of 3.9 that is too damped to count as a plasmon. With such a loss a zero counts only if its width is under a fifth of its energy, and this one's width is 2.17 eV. The lowest zero that is sharp, or has little loss, is the plasmon at 8.24 eV.", "For light polarised along c, the ε₂ of the transitions between bands is already over 1 at 0.3 eV, the lowest energy that is looked at, so no onset is given. A clear window, in which it stays under 1 just above the plasmon, is looked for only where the plasmon lies under 5 eV.", "At 633 nm, by axis, ε is −4.4 + 11i across c and −16 + 9.5i along c. Depending on the polarisation, it reflects 54% across c and 79% along c, a contrast of 25 points.", "Between 0.5 and 5 eV, a small sphere of it in water absorbs with its most prominent peak at 3.20 eV, where its cross-section for each volume is 63 μm² per μm³ and ε is −3.6 + 3.3i for the polarisation that absorbs most. The sphere's plasmon needs ε₁ near −3.5 and a small ε₂.", "From 4.23 eV to 5.06 eV, ε₁ is negative for one polarisation and positive for another, and that is the widest of several such stretches. But to count as hyperbolic it has to be larger in size than ε₂ in both, and no such range is 0.05 eV wide. Within that stretch it comes nearest at 4.86 eV, where ε is −0.99 + 5.9i across c and 0.98 + 5.7i along c."]}, "run_times": {"this_property": ["r²SCAN single point with independent-particle optics (20 atoms, 192 k-points, 96-point k-mesh for the optics, 326 bands, k·p interpolation between the k-points): 7.7 min on 4 vCPUs (Intel Xeon)."]}}